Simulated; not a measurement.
{"formula": "ZnSO4·7H2O", "space_group": "P2_12_12_1", "property": "the elastic constants, and the bulk, shear and Young's moduli", "method": {"name": "small strains, starting from the crystal as relaxed in r²SCAN+rVV10", "program": "our DFT code", "run_in": "r²SCAN+rVV10", "as_run": ["Our DFT code strained the relaxed crystal, in r²SCAN+rVV10."], "in_general": "The cell is strained slightly along each independent direction, its atoms are relaxed, and the elastic constants are read from the stresses, in the ground state's own method and magnetic order. The moduli are Hill's means for a dense polycrystal at 0 K. They say how a perfect crystal gives at first, and nothing of when it yields or breaks. Our DFT code, VASP or ABINIT gives the forces and stresses, and our own scripts fit the constants to them. Outside our DFT code they also relax the atoms, and they correct VASP's stress for its cutoff.", "caveats": ["The moduli of chains, molecules or separate atoms can depend strongly on how dispersion forces are treated. In our tests on seven such crystals, rVV10 multiplied r²SCAN's bulk modulus by 1.0 to 2.1, most in a noble gas and least in those with hydrogen bonds."]}, "notes": ["Our DFT code strained the relaxed crystal, in r²SCAN+rVV10.", "The moduli of chains, molecules or separate atoms can depend strongly on how dispersion forces are treated. In our tests on seven such crystals, rVV10 multiplied r²SCAN's bulk modulus by 1.0 to 2.1, most in a noble gas and least in those with hydrogen bonds."], "structure": {"cell": {"a": 6.661, "b": 11.72, "c": 11.847}, "sites": [["Zn", "4a", 0.0413, 0.0829, 0.3964], ["H", "4a", -0.0094, 0.5184, 0.3647], ["H", "4a", 0.0133, 0.8963, 0.5253], ["H", "4a", 0.0225, 0.6369, 0.8855], ["H", "4a", 0.0538, 0.5684, 0.4815], ["H", "4a", 0.1045, 0.2689, 0.2796], ["H", "4a", 0.1301, 0.7667, 0.1962], ["H", "4a", 0.0882, 0.905, -0.0024], ["H", "4a", 0.2236, 0.5812, 0.9366], ["H", "4a", 0.1616, 0.779, 0.9659], ["H", "4a", 0.198, 0.8784, 0.4457], ["H", "4a", 0.1865, 0.4209, 0.7243], ["H", "4a", 0.1974, 0.9193, 0.7232], ["H", "4a", 0.2438, 0.5444, 0.6799], ["H", "4a", 0.2525, 0.9533, 0.2472], ["S", "4a", 0.0039, 0.2232, 0.8246], ["O", "4a", 0.0014, 0.2453, 0.3341], ["O", "4a", 0.0187, 0.3499, 0.8252], ["O", "4a", 0.0691, 0.5016, 0.4328], ["O", "4a", 0.0706, 0.1771, 0.9338], ["O", "4a", 0.0679, 0.9179, 0.4519], ["O", "4a", 0.1062, 0.6303, 0.9532], ["O", "4a", 0.1355, 0.1779, 0.7321], ["O", "4a", 0.2048, 0.688, 0.6979], ["O", "4a", 0.1909, 0.0298, 0.2441], ["O", "4a", 0.1875, 0.8604, 0.9549], ["O", "4a", 0.2385, 0.5378, 0.1665]], "relaxed_in": "r²SCAN+rVV10", "starting_structure": "a measured one from the Crystallography Open Database"}, "values": {"bulk_modulus_in_GPa": 29, "shear_modulus_in_GPa": 11, "Young's_modulus_in_GPa": 30}, "notes_on_the_results": {"notes": ["Elastic constants in GPa (atoms relaxed under strains of about 1%, x along a and y in the plane of a and b): C₁₁ = 41.3, C₁₂ = 25.1, C₁₃ = 24.5, C₂₂ = 43.8, C₂₃ = 22.5, C₃₃ = 36.5, C₄₄ = 11.9, C₅₅ = 10.9, C₆₆ = 19.7.", "A polycrystal, by Hill's mean: bulk modulus 29.4 GPa, shear modulus 11.2 GPa, Young's modulus 29.7 GPa, Poisson's ratio 0.33."]}, "run_times": {"this_calculation": ["Our DFT code, r²SCAN+rVV10 relaxation in a fixed cell for the elastic constants, 7 runs (108 atoms, 24 k-points): from 38 s (1 step) to 2.5 min (6 steps) on 16 vCPUs, summing to 11 min."]}}